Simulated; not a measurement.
{"formula": "Sr3Ni4Sb4", "space_group": "I-43m", "property": "optical response and colour of a metal", "method": {"name": "r²SCAN", "program": "dft", "known_error": "In our tests on 21 metals, its reflectance near 633 nm missed the measured one by 4 percentage points in the median, but by 19 to 28 in copper, TiN and AuAl₂, and in an earlier test by 38 in VN."}, "notes": ["The spectrum is that of independent particles, without local fields or spin–orbit coupling. The free electrons' damping isn't calculated, but taken as 0.1 eV. The transitions between bands are smeared by 0.1 eV, and their lifetimes, which would smooth peaks and dips, are left out.", "A reflectance is a flat surface's at normal incidence, and the colour is that of its mirror reflection in daylight. They and ε are means over polarisations. The film is free-standing and has that mean ε, and the sunlight is AM1.5G. The sphere is far smaller than the wavelength, and a value for a range is a mean over photon energy. The dip is the lowest clear local minimum from 390 to 750 nm, and its place is only rough.", "The lowest plasmon is taken as the first energy at which ε₁ rises through zero with an ε₂ under 2, or under 5 if that zero is sharp. The strongest peak of energy loss can lie far higher. Over 8 eV ε₁ often grazes zero, so the plasmon can be many eV wide, and another zero could have counted. Its energy hasn't been tested against measurement."], "values": {"unscreened_plasma_energy_of_free_electrons_eV": 2.67, "lowest_plasmon_eV": 14.03, "interband_onset_eV": null, "reflectance_percent": {"450 nm": 37, "550 nm": 44, "633 nm": 42, "650 nm": 43}, "permittivity_at_633_nm": {"ε1": 1.6, "ε2": 11}, "dip_in_reflectance": {"wavelength_nm": 600, "reflectance_percent": 40}, "interband_ε2": {"0.5 eV": 61, "0.75 eV": 30, "1 eV": 25, "1.25 eV": 16, "1.5 eV": 12, "2 eV": 11, "3 eV": 8.3, "5 eV": 6.5}, "colour_CIELAB": {"L*": 71, "a*": -3, "b*": 6, "C*": 7}, "sunlight_absorbed_by_an_opaque_piece_percent": 52, "daylight_through_a_10_nm_film_percent": 38, "absorption_of_a_small_sphere_in_water_um2_per_um3": {"400 to 700 nm": 20, "700 to 1350 nm": 9.2}, "mean_interband_ε2_from_800_to_2500_nm": 26}, "structure": {"cell": {"a": 7.934}, "sites": [["Sr", "6b", 0, 0.5, 0.5], ["Ni", "8c", 0.13, 0.13, 0.13], ["Sb", "8c", 0.3134, 0.3134, 0.3134]], "relaxed_in": "r²SCAN", "starting_structure": "a calculated one from the Alexandria database"}, "ground_state": {"method": "r²SCAN", "program": "dft", "energy_above_hull_meV_per_atom": 98, "magnetic_order": "none"}, "notes_on_the_results": {"notes": ["The mean ε₁ first rises through zero at 1.54 eV, but with an ε₂ of 12 that is too damped to count as a plasmon. The lowest zero that is sharp, or has little loss, is the plasmon at 14.03 eV.", "Up to 8 eV, the mean ε₂ of the transitions between bands has a local peak of 8.5 at 4.6 eV. It is already over 1 at 0.3 eV, the lowest energy that is looked at, so no onset is given. A clear window, in which it stays under 1 just above the plasmon, is looked for only where the plasmon lies under 5 eV.", "Between 0.5 and 5 eV, a small sphere of it in water absorbs with its most prominent peak at 4.24 eV, where its cross-section for each volume is 51 μm² per μm³ and ε is 0.41 + 6.4i. The sphere's plasmon needs ε₁ near −3.5 and a small ε₂."]}, "run_times": {"this_property": ["r²SCAN single point with independent-particle optics (11 atoms, 7×7×7 k-mesh, 189 bands, k·p interpolation between the k-points): 2.3 min on 4 vCPUs (Intel Xeon)."]}}